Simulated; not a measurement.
{"material": "amorphous SiO₂/largely crystalline HfO₂ with an oxide layer of 75% Sm and 25% P", "family": "dipole layers between amorphous silica and largely crystalline hafnia", "design": {"dopant": "Sm", "codopant": "P", "share": 25}, "added_cations_1e14_per_cm2": {"P": 1.81, "Sm": 5.44}, "method": "Learned potentials made this structure. NEP89 quenched the two films, and PET-MAD relaxed them, and then, with every mass set to 25 u, melted the middle of the stack at 5000 K, held it at 3200 K for 4.5 ps, cooled it to 1400 K in 9 ps and then to 100 K, and relaxed it. r²SCAN in our DFT code at 500 eV (PAW, Γ point, dipole correction) then relaxed it for up to 12 steps, towards 0.12 eV/Å. Atoms tagged 0 stayed where the potentials put them, and those tagged 2 moved as one body. The undoped stacks' and crystalline oxides' values were calculated beforehand in our DFT code, with the same PAW files. A threshold shift is the vacuum step of a blank, which is the same stack with a layer of HfO₂, less this stack's. The learned potential is poor for open 4f shells, so it melted Y in place of Sm, and only the DFT relaxation tells the two apart. There Sm is trivalent, with its 4f electrons held in the core, so their levels are left out of the gap. In trials with P alone, no chain of bonds joined the silica to the hafnia in 3 of 16 cells. The shift of such a cell is that of two separate faces with the oxide between them, and not of a bonded gate stack.", "check_against_measurements": "This method missed its check: for six elements, differences between mean shifts were 0.32 V off, where 0.25 was allowed and predicting no change gives 0.44. That supports a large change's direction, and not its size. The other quantities are unchecked. No measured shift was compared for P. No measured shift was compared for Sm.", "limits": "There is no silicon channel, gate metal or fixed charge, and the layer was put at the interface by hand. The potentials have no explicit long-range electrostatics. PET-MAD's energies favour large dipoles more than r²SCAN's do, so it probably exaggerates differences between layers. The slab's free faces can set its gap. The melt's height is fixed by an assumed volume for each oxide, which the added thickness mostly repeats.", "note": "This is one small glass. Its step scatters from glass to glass by 0.6 to 1.2 V, depending on the layer, so only the mean of many is a prediction. A state's shares are as our DFT code divides it among the atoms, and another division would give other shares.", "caution": "Some of these results are doubtful; see the notes after them.", "zero_of_the_shifts": "The blank only adds HfO₂ to HfO₂, which should shift nothing, yet its vacuum step lies 0.26 ± 0.05 V from that of the stack with no layer, for an unknown cause. So the zero of these shifts is unsure by about that much, and those from the blank were mostly more negative than the measured ones.", "threshold_shift_of_all_cells_V": {"mean": -0.531, "standard_error": 0.08, "cells": 126, "mean_from_the_stack_with_no_layer": -0.278}, "r2SCAN": {"vacuum_step_hafnia_less_silica_eV": 0.231, "slab_gap_eV": 3.68, "highest_filled_state_shares": {"O": 0.96, "Si": 0.03, "Hf": 0.01, "P": 0.0, "Sm": 0.01}, "lowest_empty_state_shares": {"O": 0.63, "Si": 0.36, "Hf": 0.0, "P": 0.0, "Sm": 0.01}, "threshold_shift_V": -1.839, "largest_force_left_eV_per_angstrom": 0.091, "dopants": {"P": {"effective_coordination_number": 3.92, "oxygen_bond_angstrom": 1.535, "share_of_its_oxygens_on_Si": 0.25, "share_of_its_oxygens_on_Hf": 0.5}, "Sm": {"effective_coordination_number": 5.45, "oxygen_bond_angstrom": 2.337, "share_of_its_oxygens_on_Si": 0.48, "share_of_its_oxygens_on_Hf": 0.45}}, "Si_O_Si_bridges": 39, "oxygens_on_one_Si": 17, "O_O_bonds": 0}, "structure_from_the_learned_potentials": {"cell_angstrom": [10.5, 10.5, 30.0], "elements": "O O O Si O Si O Si O O O Si Si O Si O Si O O Si O O O Si Si O O O Si Si O Si O Si O Si O Si O Si O O Si O Si O O O O Si O O O O O O O O O O Si O Si O Si O O O O O Si O Hf Hf O Hf O O O O O O Hf O Hf Hf O Hf O Hf O O O O O Hf Hf Hf O O Hf O Hf O O O O Hf Hf O O O Hf O O O Hf O O Hf O O O Hf O O O O O O Hf O Hf O O O Hf O O Hf O O Hf O O O O P P Sm Sm O O O O O O O Sm O O O Sm Sm Sm O", "tags": "1110100110100011111010010000001110010101011001001011010100111100100011102221121221221211112211121112121211212121221211222122212121112122121212211111111111111111111111", "positions_angstrom": [[2.312, 5.541, 9.947], [5.198, 3.737, 14.309], [4.512, 0.542, 10.056], [3.048, 6.274, 8.718], [8.486, 5.279, 12.793], [3.704, 4.766, 6.253], [3.866, 1.414, 7.763], [4.521, 3.355, 15.716], [0.338, 10.176, 10.426], [5.513, 8.206, 5.638], [5.498, 6.32, 13.886], [8.765, 9.824, 6.571], [5.03, 0.634, 8.58], [2.208, 0.648, 5.814], [9.945, 8.805, 10.861], [7.004, 0.235, 11.749], [5.548, 8.06, 8.785], [8.405, 8.997, 10.436], [8.569, 1.542, 10.067], [8.962, 6.721, 6.762], [3.928, 4.619, 16.536], [8.94, 5.704, 8.042], [10.147, 10.12, 5.726], [2.507, 5.439, 16.379], [7.987, 1.631, 8.557], [7.657, 6.452, 5.791], [0.04, 3.918, 9.199], [5.44, 9.821, 7.689], [5.764, 9.775, 6.082], [8.961, 4.293, 8.838], [4.443, 0.149, 17.405], [7.067, 9.182, 11.308], [2.634, 9.338, 9.889], [3.611, 1.467, 6.163], [2.461, 5.691, 5.65], [6.363, 7.677, 14.035], [8.666, 0.412, 7.761], [8.187, 1.37, 11.637], [1.766, 6.825, 7.897], [1.191, 9.177, 9.322], [6.324, 6.992, 7.836], [8.076, 4.487, 10.189], [5.048, 4.939, 13.159], [6.371, 1.542, 8.63], [6.106, 6.777, 6.23], [1.628, 1.251, 12.863], [8.414, 3.063, 7.908], [5.112, 5.533, 5.827], [2.022, 2.973, 10.698], [1.471, 6.856, 6.288], [6.019, 8.703, 10.119], [0.2, 7.924, 9.682], [4.819, 0.511, 5.486], [3.316, 2.266, 15.693], [8.879, 8.308, 7.167], [6.055, 4.712, 11.901], [3.632, 4.993, 7.873], [3.628, 3.132, 5.84], [9.993, 8.242, 12.318], [0.607, 4.816, 11.803], [0.159, 1.224, 13.547], [6.843, 8.21, 12.555], [1.202, 9.896, 6.233], [1.726, 8.403, 5.753], [7.65, 4.371, 11.783], [1.096, 9.805, 7.837], [4.09, 7.516, 8.916], [7.354, 10.024, 5.754], [7.737, 2.79, 12.204], [3.527, 4.889, 12.753], [1.204, 4.353, 10.357], [10.402, 6.494, 6.02], [4.138, 9.398, 24.08], [9.395, 9.393, 24.092], [5.285, 0.645, 24.514], [1.653, 9.458, 19.916], [7.39, 5.622, 18.774], [0.358, 2.393, 22.695], [3.563, 0.106, 19.991], [5.61, 5.897, 22.695], [5.281, 4.148, 24.509], [1.689, 7.643, 20.933], [4.134, 5.895, 24.079], [8.141, 2.393, 22.509], [5.487, 0.059, 19.142], [1.476, 0.645, 22.977], [8.664, 7.715, 17.872], [0.117, 7.216, 17.751], [3.998, 5.882, 19.605], [8.55, 5.568, 20.389], [0.361, 9.395, 22.697], [8.136, 5.897, 22.508], [1.42, 0.99, 20.837], [6.932, 4.228, 20.934], [10.103, 9.177, 19.729], [1.471, 7.644, 22.973], [5.699, 6.776, 19.239], [3.409, 2.041, 20.453], [7.278, 7.564, 20.662], [2.845, 0.65, 24.452], [0.41, 2.488, 19.703], [0.038, 7.64, 24.507], [2.056, 5.949, 19.885], [5.28, 7.646, 24.51], [5.085, 8.626, 19.217], [6.914, 0.463, 20.893], [8.099, 0.646, 24.47], [7.729, 6.414, 16.778], [4.135, 2.395, 24.082], [5.296, 2.055, 19.845], [2.884, 5.892, 22.49], [0.924, 8.204, 14.49], [1.472, 4.143, 22.974], [2.89, 9.406, 22.492], [2.552, 2.466, 18.735], [5.616, 9.398, 22.7], [7.599, 2.416, 20.34], [10.291, 6.213, 19.529], [2.841, 4.146, 24.448], [9.393, 2.391, 24.092], [0.356, 5.892, 22.691], [9.275, 1.197, 19.862], [8.095, 7.646, 24.465], [6.726, 4.146, 22.991], [0.038, 4.142, 24.509], [1.874, 7.993, 18.516], [2.888, 2.393, 22.491], [9.354, 3.716, 20.27], [2.842, 7.647, 24.442], [7.455, 10.104, 18.592], [8.257, 9.389, 20.318], [5.808, 6.973, 17.233], [9.39, 5.891, 24.091], [1.64, 4.035, 20.694], [8.095, 4.144, 24.465], [8.145, 9.403, 22.509], [2.719, 1.073, 17.221], [0.042, 0.642, 24.512], [2.826, 6.956, 16.07], [6.73, 0.646, 22.994], [5.511, 8.741, 14.855], [5.615, 2.395, 22.701], [6.725, 7.646, 22.992], [1.204, 0.229, 18.279], [9.792, 6.045, 16.203], [0.12, 0.145, 14.819], [1.585, 5.423, 17.793], [7.308, 2.845, 16.85], [0.885, 9.38, 15.39], [1.872, 3.654, 13.106], [9.46, 0.392, 17.707], [7.75, 7.264, 14.857], [10.482, 9.068, 16.62], [10.492, 2.502, 17.736], [7.818, 4.235, 16.377], [9.452, 0.855, 12.53], [8.204, 1.788, 16.222], [10.492, 2.683, 14.228], [10.178, 3.806, 16.063], [2.27, 9.91, 15.866], [1.581, 4.678, 15.246], [7.439, 2.711, 18.358], [2.486, 0.828, 10.83], [9.752, 6.713, 13.693], [4.228, 8.458, 16.492], [5.796, 2.688, 16.556]]}, "structure_after_r2SCAN": {"cell_angstrom": [10.5, 10.5, 30.0], "elements": "O O O Si O Si O Si O O O Si Si O Si O Si O O Si O O O Si Si O O O Si Si O Si O Si O Si O Si O Si O O Si O Si O O O O Si O O O O O O O O O O Si O Si O Si O O O O O Si O Hf Hf O Hf O O O O O O Hf O Hf Hf O Hf O Hf O O O O O Hf Hf Hf O O Hf O Hf O O O O Hf Hf O O O Hf O O O Hf O O Hf O O O Hf O O O O O O Hf O Hf O O O Hf O O Hf O O Hf O O O O P P Sm Sm O O O O O O O Sm O O O Sm Sm Sm O", "tags": "1110100110100011111010010000001110010101011001001011010100111100100011102221121221221211112211121112121211212121221211222122212121112122121212211111111111111111111111", "positions_angstrom": [[2.29, 5.553, 9.932], [4.992, 3.685, 13.948], [4.503, 0.451, 10.033], [3.048, 6.274, 8.718], [8.523, 5.164, 12.796], [3.704, 4.766, 6.253], [3.866, 1.414, 7.763], [4.556, 3.309, 15.454], [0.274, 10.033, 10.348], [5.513, 8.206, 5.638], [5.608, 6.286, 13.878], [8.765, 9.824, 6.571], [5.03, 0.634, 8.58], [2.208, 0.648, 5.814], [9.82, 8.698, 10.726], [6.984, 0.22, 11.726], [5.539, 8.058, 8.777], [8.317, 9.042, 10.298], [8.571, 1.542, 10.058], [8.962, 6.721, 6.762], [4.016, 4.6, 16.266], [8.94, 5.704, 8.042], [10.147, 10.12, 5.726], [2.558, 5.354, 16.16], [7.987, 1.631, 8.557], [7.657, 6.452, 5.791], [0.04, 3.918, 9.199], [5.44, 9.821, 7.689], [5.764, 9.775, 6.082], [8.961, 4.293, 8.838], [4.509, 0.124, 17.218], [7.033, 9.173, 11.267], [2.557, 9.112, 9.857], [3.611, 1.467, 6.163], [2.461, 5.691, 5.65], [6.486, 7.66, 13.984], [8.666, 0.412, 7.761], [8.164, 1.345, 11.619], [1.766, 6.825, 7.897], [1.124, 9.02, 9.257], [6.324, 6.992, 7.836], [8.098, 4.469, 10.183], [5.038, 5.068, 12.984], [6.371, 1.542, 8.63], [6.106, 6.777, 6.23], [1.678, 1.054, 12.759], [8.414, 3.063, 7.908], [5.112, 5.533, 5.827], [2.038, 2.987, 10.657], [1.471, 6.856, 6.288], [5.959, 8.711, 10.109], [0.056, 7.816, 9.532], [4.819, 0.511, 5.486], [3.334, 2.246, 15.401], [8.879, 8.308, 7.167], [6.082, 4.771, 11.775], [3.632, 4.993, 7.873], [3.628, 3.132, 5.84], [9.809, 8.053, 12.139], [0.69, 4.831, 11.831], [0.203, 1.146, 13.41], [6.828, 8.165, 12.464], [1.202, 9.896, 6.233], [1.726, 8.403, 5.753], [7.651, 4.339, 11.765], [1.096, 9.805, 7.837], [4.09, 7.516, 8.916], [7.354, 10.024, 5.754], [7.669, 2.751, 12.179], [3.535, 5.193, 12.519], [1.208, 4.362, 10.354], [10.402, 6.494, 6.02], [4.349, 9.244, 23.808], [9.606, 9.239, 23.82], [5.496, 0.491, 24.242], [1.874, 9.313, 19.712], [7.664, 5.579, 18.547], [0.569, 2.239, 22.424], [3.793, -0.022, 19.869], [5.821, 5.743, 22.423], [5.492, 3.994, 24.238], [1.916, 7.487, 20.681], [4.345, 5.74, 23.808], [8.352, 2.239, 22.238], [5.618, -0.069, 18.905], [1.687, 0.491, 22.706], [8.919, 7.754, 17.64], [0.374, 7.111, 17.543], [4.201, 5.725, 19.357], [8.791, 5.408, 20.144], [0.572, 9.241, 22.425], [8.347, 5.743, 22.237], [1.597, 0.84, 20.572], [7.153, 4.08, 20.657], [10.33, 9.033, 19.538], [1.682, 7.49, 22.702], [5.9, 6.637, 19.016], [3.61, 1.942, 20.206], [7.423, 7.462, 20.424], [3.056, 0.496, 24.181], [0.594, 2.272, 19.413], [0.249, 7.485, 24.236], [2.265, 5.771, 19.683], [5.491, 7.491, 24.239], [5.199, 8.472, 18.846], [7.098, 0.325, 20.626], [8.31, 0.491, 24.199], [7.949, 6.414, 16.563], [4.346, 2.24, 23.81], [5.481, 1.942, 19.561], [3.094, 5.738, 22.219], [1.18, 8.351, 13.927], [1.683, 3.989, 22.703], [3.1, 9.252, 22.221], [2.72, 2.318, 18.492], [5.827, 9.244, 22.429], [7.77, 2.267, 20.028], [10.513, 6.098, 19.32], [3.052, 3.992, 24.177], [9.604, 2.237, 23.82], [0.567, 5.738, 22.42], [9.434, 1.032, 19.52], [8.306, 7.492, 24.194], [6.937, 3.992, 22.72], [0.248, 3.988, 24.238], [2.142, 7.864, 18.288], [3.099, 2.239, 22.22], [9.554, 3.55, 19.911], [3.052, 7.493, 24.171], [7.572, 9.974, 18.332], [8.453, 9.253, 20.034], [5.983, 6.775, 17.027], [9.601, 5.737, 23.819], [1.859, 3.847, 20.448], [8.306, 3.99, 24.194], [8.356, 9.249, 22.238], [2.78, 1.001, 16.948], [0.253, 0.488, 24.241], [2.67, 6.902, 15.845], [6.941, 0.492, 22.723], [5.648, 8.734, 14.802], [5.826, 2.241, 22.43], [6.936, 7.492, 22.72], [1.417, 0.006, 18.034], [9.97, 5.95, 16.05], [0.18, 0.111, 14.728], [1.741, 5.245, 17.606], [7.376, 2.822, 16.554], [1.105, 9.316, 15.036], [2.219, 3.501, 13.055], [9.589, 0.111, 17.309], [7.896, 7.268, 14.724], [10.789, 8.804, 16.242], [10.774, 2.217, 17.41], [7.843, 4.228, 16.111], [9.448, 0.79, 12.454], [8.309, 1.803, 15.908], [10.613, 2.646, 13.964], [10.204, 3.66, 15.876], [2.448, 9.898, 15.523], [1.641, 4.624, 15.009], [7.518, 2.656, 18.054], [2.404, 0.715, 10.688], [10.227, 6.392, 13.41], [4.293, 8.308, 16.45], [5.872, 2.642, 16.2]]}, "notes_on_the_results": {"known_limit": "Where our DFT code holds a lanthanide's 4f shell in the core, it uses pslibrary's PAW files with an added f projector. That projector was set by agreement with VASP, so a repeat in VASP isn't wholly independent. "}, "run_times": ["melt and quench of 2 cells with the learned potential PET-MAD, 64 runs (166 atoms): 2,978 to 6,451 s each on 4 vCPUs (AMD EPYC, Intel Xeon).", "r²SCAN relaxation in our DFT code, 128 runs (166 atoms): 169 to 1,270 s each on 16 vCPUs (AMD EPYC, Intel Xeon).", "HSE06 single point in our DFT code, 3 runs (166 atoms): 434 to 578 s each on 16 vCPUs (AMD EPYC)."]}